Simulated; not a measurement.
{"formula": "BaIrAs", "space_group": "P2_13", "property": "plasma frequency and Fermi velocity", "method": {"name": "r²SCAN+rVV10", "program": "The DFT code and BoltzTraP2 26.3.1", "known_error": "In our tests on 28 metals, its plasma frequencies missed the measured ones by 13% in the median and were mostly too high, most of all in the magnets Fe and FeSn, at 1.7 and 2.6 times the measured."}, "notes": ["BoltzTraP2 interpolated the bands from 48 irreducible k-points. The sums over the Fermi surface are at 300 K, without spin–orbit coupling. The plasma frequency is Drude's, unscreened. All electrons are taken to have one mean free path λ, which isn't calculated. Correlations that make electrons heavier are left out."], "values": {"plasma_frequency_eV": 2.44, "rms_fermi_velocity_1e5_m_per_s": 4.72, "resistivity_times_mean_free_path_1e-16_ohm_m2": 40.0}, "structure": {"cell": {"a": 6.666}, "sites": [["Ba", "4a", 0.1166, 0.1166, 0.1166], ["Ir", "4a", 0.8433, 0.8433, 0.8433], ["As", "4a", 0.4067, 0.4067, 0.4067]], "relaxed_in": "r²SCAN+rVV10", "starting_structure": "a calculated one, made by putting other elements into a structure from the Materials Project or the Crystallography Open Database and relaxing it with the learned potential PET-OMat"}, "ground_state": {"method": "r²SCAN+rVV10", "program": "dft", "energy_above_hull_meV_per_atom": 0, "magnetic_order": "none"}, "notes_on_the_results": {"notes": ["On their own k-mesh, these sums have 0.25 states per eV and atom at the Fermi level."]}, "run_times": {"this_property": ["r²SCAN+rVV10 single point with band energies, 3 runs (12 atoms, 250 k-points): from 12 s (bands at 22 k-points) to 54 s (bands at 320 k-points) on 16 vCPUs (AMD EPYC), summing to 81 s.", "BoltzTraP2, band interpolation and Boltzmann transport, 2 runs (12 atoms, 5 bands): 3 s (22 irreducible k-points) and 3 s (48 irreducible k-points) on 4 vCPUs (AMD EPYC).", "Together these used 22 vCPU-minutes."]}}